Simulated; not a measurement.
{"formula": "Ra2Sr2Sb2O", "space_group": "I4/mmm", "property": "refractive index and optical absorption", "method": {"name": "r²SCAN+rVV10 by independent particles, moved to HSE06's gap, without excitons, local fields, phonons or spin–orbit coupling", "program": "dft", "known_error": "In our tests on 54 crystals with direct gaps over 1.2 eV, it missed the refractive index measured below the gap by 3% on average, while Abbe numbers were about a quarter too high, and absorption near the edge was often only half the measured."}, "notes": ["If p, d or f levels of Sb form a band edge, spin–orbit coupling mixes them, which can shrink the spread between polarisations.", "The onsets share the error of HSE06's gap. In our tests on 150 semiconductors to which it gave 1 to 4 eV, HSE06 missed the measured gap by 0.3 eV on average, and was up to about 1 eV too narrow in ionic ones.", "Coordinates of k are in the reciprocal axes of the conventional cell.", "The remaining notes are on the crystal's structure and ground state.", "Nearly all the compounds of Ra from which the hull is built are copies of like elements' compounds, so a missing competing phase is likelier than usual.", "Without spin–orbit coupling, a narrow gap in r²SCAN+rVV10 of a compound of Sb, Te, Hg or Tl can be too wide as well as too narrow.", "With spin–orbit coupling a gap in r²SCAN+rVV10 is usually too narrow, so it needn't be nearer the real one than the gap without."], "caution": "Some of these results are doubtful; see the notes after them.", "values": {"refractive_index_at_long_wavelengths": 2.76, "electronic_permittivity": 7.62, "refractive_index_at_589_nm": 3.15, "refractive_index_at_589_nm_by_polarisation": {"across c": 3.14, "along c": 3.17}, "birefringence_at_long_wavelengths": 0.146, "birefringence_at_589_nm": 0.029, "abbe_number": null, "onset_of_direct_absorption_at_1_per_μm_eV": 1.12, "onset_above_band_gap_eV": 0.03, "onset_of_direct_absorption_at_10_per_μm_eV": 2.49, "direct_absorption_at_589_nm_per_μm": 6.2, "efficiency_of_an_ideal_solar_cell_0.5_μm_thick_by_direct_absorption_percent": 31.1}, "structure": {"cell": {"a": 5.118, "c": 18.27}, "sites": [["Ra", "4e", 0, 0, 0.1677], ["Sr", "4c", 0, 0.5, 0], ["Sb", "4e", 0, 0, 0.3711], ["O", "2a", 0, 0, 0]], "relaxed_in": "r²SCAN+rVV10", "starting_structure": "a guess, made by putting other elements into another crystal's structure, with its cell estimated from like compounds, by learned potentials and a fit to DFT's volumes"}, "ground_state": {"method": "r²SCAN+rVV10", "program": "dft", "energy_above_hull_meV_per_atom": 0, "magnetic_order": "none"}, "notes_on_the_results": {"notes": ["Every transition is moved up by 0.25 eV, which makes the least direct gap 1.10 eV, as in HSE06. That is also its band gap.", "The transition across r²SCAN+rVV10's least direct gap, at the zone-boundary point k = (0, 0, 1), is allowed: its Kane energy 2|p|²/m is 2.72 eV, as a mean over polarisations (4.1 across c and 0.00 along c). That is summed over the 2 transitions within about 0.03 eV of the lowest.", "Some polarisation reaches 1 per μm at 1.11 eV, and at 1.87 eV all of them do, a spread of 0.77 eV. By axis, it is first reached at 1.11 eV across c and 1.87 eV along c.", "Up to 8 eV, the mean ε₂, smoothed by 0.1 eV, has peaks of 10 at 2.9 eV and 8.5 at 4.7 eV.", "Light of 589 nm lies above the direct gap, so the index there is the real part of a complex one, which we haven't tested and which can change fast with the wavelength. The mean index rises by 0.6203 from 656 to 486 nm, for an Abbe number of 3.5, which doesn't count, since the crystal absorbs at or near those wavelengths.", "Sunlight (AM1.5G) offers 44.3 mA/cm² above the band gap of 1.10 eV, of which a film 500 nm thick on a mirror, with no reflection at its front, absorbs 42.1. With only the radiative loss of a perfect absorber with that gap, a film's efficiency would be 31.1%.", "Spin–orbit coupling, which is left out, narrows the least direct gap by 0.29 eV, and may move the onsets by as much. The absorption at 589 nm could then be much stronger."]}, "run_times": {"this_property": ["HSE06 single point (7 atoms, 64 k-points): 18 s on 16 vCPUs (Intel Xeon).", "r²SCAN+rVV10 single point with independent-particle optics, 2 runs (7 atoms, 147 k-points): 48 s (1 k-point for the optics, 33 empty bands) and 4.4 min (62 empty bands, k·p interpolation between the k-points) on 4 vCPUs (Intel Xeon).", "Together these used 25 vCPU-minutes."]}}